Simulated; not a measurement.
{"formula": "Gd(OH)2Cl", "space_group": "P2_1/m", "property": "phonon spectrum", "method": {"name": "harmonic phonons by finite displacements in r²SCAN", "program": "The DFT code for the forces and phonopy 4.13 for the interpolation, with our own scripts for the force constants and sums", "known_error": "In our tests of r²SCAN on magnetic insulators, mostly with a U, the highest optical frequency at Γ, without any longitudinal shift, was typically 1% from the measured one and at worst 35% (17 crystals), and the entropy, which lacks the spins' part, up to 22% too low (4)."}, "notes": ["The force constants are from frozen waves at 8 distinct wavevectors, on a superlattice that is at least 7 Å across.", "Its magnetic state has less symmetry than its space group, as has any distortion that comes with it, which can split modes, and where it makes two kinds of one named point, the softer is listed.", "The LO–TO splitting is from Born charges and ε∞ found by perturbation theory with PBEsol, on the crystal as relaxed in PBEsol, so the longitudinal modes and the highest frequency are less sure than the rest.", "The optical frequencies at Γ are without the shift of the longitudinal modes.", "On a superlattice under 10 Å across the displacements may be off by 5% or more, since it has few of the long waves on which they rest.", "The sums over the modes are given whether or not the crystal survives to each temperature, and leave out anharmonicity, thermal expansion and the spins' part.", "An instability between the calculated wavevectors could be missed, as could a weak one to a uniform strain.", "The Debye temperature is that of a Debye spectrum with the same mean frequency, and can lie far from the usual one, which rests on the sound waves.", "The dispersion's lines are in the reciprocal axes of the conventional cell, and run from Γ up to the wave that doubles the primitive cell. A point with * is interpolated, which is least sure for the lowest branches, and can make a real mode imaginary. At ζ = 0 the longitudinal modes have their shift for that direction. On a superlattice under 10 Å across, a low mode with * can be off by half or more, as one was in our test of HfVGe. The moments make some equivalent directions unlike. Each line is only one of those, and its indices don't say which.", "Wavevectors q are in the reciprocal axes of the conventional cell.", "The remaining notes are on the crystal's structure and ground state.", "The gap in r²SCAN is typically 20 to 30% too narrow, by our tests.", "r²SCAN can choose the wrong magnetic order, or give one to a crystal that really has none."], "values": {"has_imaginary_modes": false, "highest_frequency_cm-1": 3761, "optical_frequencies_at_gamma_cm-1": [94, 102, 107, 137, 153, 156, 159, 167, 184, 266, 275, 278, 299, 321, 326, 344, 362, 379, 389, 418, 447, 560, 582, 704, 725, 727, 736, 760, 792, 3724, 3725, 3741, 3744], "highest_longitudinal_frequency_at_gamma_cm-1": 3761, "frequencies_at_zone_boundary_cm-1": {"q = (0, 0, 1/2)": [27, 53, 75, 81, 97, 111, 136, 151, 152, 164, 183, 214, 264, 274, 278, 302, 322, 332, 344, 361, 388, 398, 420, 462, 564, 578, 705, 725, 729, 738, 777, 791, 3725, 3727, 3747, 3750], "q = (1/2, 0, 0)": [39, 54, 74, 87, 110, 124, 138, 140, 150, 160, 172, 181, 273, 274, 278, 330, 331, 333, 347, 359, 386, 396, 435, 442, 570, 573, 714, 731, 732, 769, 774, 785, 3725, 3726, 3741, 3743], "q = (1/2, 0, 1/2)": [51, 78, 84, 88, 103, 126, 127, 142, 145, 148, 165, 190, 271, 274, 278, 324, 330, 330, 347, 368, 388, 394, 432, 437, 566, 578, 711, 731, 732, 758, 779, 787, 3724, 3727, 3746, 3746], "q = (1/2, 1/2, 1/2)": [72, 73, 107, 107, 121, 121, 161, 161, 167, 167, 183, 183, 266, 266, 291, 292, 322, 322, 361, 361, 372, 372, 442, 442, 620, 620, 650, 650, 767, 767, 828, 829, 3722, 3722, 3740, 3740], "q = (0, 1/2, 0)": [74, 74, 116, 116, 127, 127, 161, 161, 169, 169, 180, 180, 254, 254, 304, 304, 315, 315, 354, 354, 409, 409, 420, 420, 622, 622, 658, 658, 773, 773, 813, 813, 3722, 3722, 3740, 3740], "q = (0, 1/2, 1/2)": [76, 76, 117, 117, 126, 126, 157, 157, 167, 167, 177, 177, 250, 250, 305, 305, 321, 321, 350, 350, 407, 407, 420, 420, 619, 619, 654, 655, 778, 778, 811, 812, 3722, 3722, 3740, 3740], "q = (1/2, 1/2, 0)": [82, 82, 106, 106, 115, 115, 162, 162, 170, 170, 180, 180, 266, 266, 289, 289, 324, 324, 361, 361, 371, 371, 442, 442, 618, 618, 655, 655, 768, 768, 825, 826, 3722, 3722, 3740, 3740]}, "dispersion_cm-1": {"(ζ, 0, 0)": {"ζ = 0": [0, 0, 0, 102, 107, 119, 137, 153, 156, 159, 168, 184, 266, 278, 299, 307, 321, 344, 362, 371, 387, 389, 418, 448, 560, 582, 704, 727, 737, 759, 777, 792, 3725, 3727, 3741, 3744], "ζ = 1/4*": [26, 44, 50, 99, 101, 118, 139, 150, 153, 159, 170, 182, 267, 277, 287, 319, 327, 344, 346, 367, 383, 397, 427, 445, 563, 579, 709, 729, 735, 763, 777, 789, 3725, 3727, 3741, 3744], "ζ = 1/2": [39, 54, 74, 87, 110, 124, 138, 140, 150, 160, 172, 181, 273, 274, 278, 330, 331, 333, 347, 359, 386, 396, 435, 442, 570, 573, 714, 731, 732, 769, 774, 785, 3725, 3726, 3741, 3743]}, "(0, ζ, 0)": {"ζ = 0": [0, 0, 0, 94, 102, 107, 153, 156, 159, 167, 169, 184, 275, 278, 299, 321, 326, 328, 344, 362, 379, 389, 418, 447, 582, 672, 704, 725, 736, 737, 760, 792, 3724, 3725, 3741, 3744], "ζ = 1/4*": [50, 66, 93, 103, 111, 142, 145, 147, 165, 170, 170, 182, 265, 275, 291, 305, 319, 321, 357, 368, 394, 395, 418, 433, 600, 650, 676, 678, 759, 766, 791, 799, 3723, 3723, 3741, 3742], "ζ = 1/2": [74, 74, 116, 116, 127, 127, 161, 161, 169, 169, 180, 180, 254, 254, 304, 304, 315, 315, 354, 354, 409, 409, 420, 420, 622, 622, 658, 658, 773, 773, 813, 813, 3722, 3722, 3740, 3740]}, "(0, 0, ζ)": {"ζ = 0": [0, 0, 0, 98, 102, 107, 137, 153, 156, 159, 184, 229, 266, 275, 278, 299, 321, 327, 344, 362, 389, 393, 418, 463, 560, 582, 704, 725, 727, 737, 772, 792, 3725, 3727, 3744, 3760], "ζ = 1/4*": [18, 35, 53, 88, 103, 108, 136, 152, 154, 161, 183, 223, 265, 273, 279, 300, 321, 329, 344, 362, 388, 396, 419, 463, 562, 580, 705, 726, 727, 738, 774, 792, 3725, 3727, 3744, 3756], "ζ = 1/2": [27, 53, 75, 81, 97, 111, 136, 151, 152, 164, 183, 214, 264, 274, 278, 302, 322, 332, 344, 361, 388, 398, 420, 462, 564, 578, 705, 725, 729, 738, 777, 791, 3725, 3727, 3747, 3750]}}, "density_of_states": {"bin_width_cm-1": 200, "percent_of_modes": [33, 26, 9, 17, 3, 0, 0, 0, 0, 0, 0, 0, 0, 0, 0, 0, 0, 0, 11]}, "mean_frequency_cm-1": 731, "mean_frequency_by_element_cm-1": {"Gd": 126, "O": 414, "H": 1636, "Cl": 157}, "debye_temperature_of_the_mean_frequency_K": 1402, "widest_gap_cm-1": 2890, "branch_groups": [{"branches": 12, "range_cm-1": [0, 229], "kinetic_energy_percent": {"Cl": 48, "Gd": 46}}, {"branches": 12, "range_cm-1": [247, 463], "kinetic_energy_percent": {"O": 88}}, {"branches": 8, "range_cm-1": [560, 831], "kinetic_energy_percent": {"H": 93}}, {"branches": 2, "range_cm-1": [3721, 3729], "kinetic_energy_percent": {"H": 94}}, {"branches": 2, "range_cm-1": [3740, 3761], "kinetic_energy_percent": {"H": 94}}], "zero_point_energy_meV_per_atom": 135.9, "vibrational_free_energy_meV_per_atom": {"50 K": 136, "100 K": 134, "200 K": 124, "298 K": 108, "600 K": 26, "1000 K": -132}, "vibrational_entropy_J_per_K_mol_atoms": {"50 K": 1.6, "100 K": 5.4, "200 K": 12.9, "298 K": 19.0, "600 K": 32.2, "1000 K": 43.1}, "isochoric_heat_capacity_J_per_K_mol_atoms": {"50 K": 3.3, "100 K": 7.9, "200 K": 13.7, "298 K": 16.9, "600 K": 20.5, "1000 K": 21.9}, "isochoric_specific_heat_at_298_K_J_per_g_K": 0.448, "mean_on_site_force_constant_N_per_m": {"Gd": 203, "O": 376, "H": 279, "Cl": 58}, "rms_displacement_along_one_axis_at_298_K_Å": {"Gd": 0.083, "O": 0.093, "H": 0.166, "Cl": 0.112}, "rms_displacement_along_one_axis_at_0_K_Å": {"Gd": 0.034, "O": 0.059, "H": 0.141, "Cl": 0.058}, "rms_displacement_by_axis_at_298_K_Å": {"Gd": {"a": 0.081, "b": 0.067, "c": 0.092}, "O": {"a": 0.092, "b": 0.09, "c": 0.094}, "H": {"a": 0.173, "b": 0.189, "c": 0.136}, "Cl": {"a": 0.124, "b": 0.102, "c": 0.103}}}, "structure": {"cell": {"a": 6.163, "b": 3.747, "c": 6.72, "beta": 110.95}, "sites": [["Gd", "2e", 0.1983, 0.25, 0.3741], ["O", "2e", 0.0652, 0.25, 0.6629], ["O", "2e", 0.6016, 0.25, 0.4158], ["H", "2e", 0.181, 0.25, 0.805], ["H", "2e", 0.6164, 0.25, 0.2775], ["Cl", "2e", 0.7435, 0.25, 0.9369]], "relaxed_in": "r²SCAN", "starting_structure": "a measured one from the Crystallography Open Database"}, "ground_state": {"method": "r²SCAN", "program": "dft", "energy_above_hull_meV_per_atom": 0, "magnetic_order": "antiferromagnetic"}, "notes_on_the_results": {"notes": ["The zone's boundary is listed only where a wave doubles the cell. The softest mode there has 82% of its kinetic energy on Gd and 15% on O, and moves the atoms mostly along a.", "The forces are those of its calculated antiferromagnetic order at 0 K."]}, "run_times": {"this_property": ["r²SCAN single point, 163 runs (spin-polarised): from 12 s (24 atoms, 48 k-points) to 49 s (48 atoms, 24 k-points) on 16 vCPUs, summing to 65 min.", "PBEsol single point (24 atoms, 32 k-points, spin-polarised): 14 s on 4 vCPUs (AMD EPYC).", "PBEsol single point (24 atoms, 150 k-points, spin-polarised): 16 s on 16 vCPUs (AMD EPYC).", "PBEsol relaxation (24 atoms, 32 k-points, spin-polarised, 10 steps): 20 s on 16 vCPUs (AMD EPYC).", "PBEsol single point with band energies, 2 runs (24 atoms, 150 k-points, spin-polarised): 18 s (bands at 40 k-points) and 25 s (bands at 155 k-points) on 16 vCPUs (AMD EPYC).", "PBEsol DFPT permittivity and Born charges with their ground state (24 atoms, 36 k-points, further k-points of its own for the field's response, spin-polarised): 36 s on 16 vCPUs (AMD EPYC).", "phonopy, phonon spectrum and thermal properties from given force constants (12 atoms): 7 s on 4 vCPUs (AMD EPYC).", "phonopy, phonon density of states from given force constants (12 atoms): 4 s on 4 vCPUs (AMD EPYC).", "phonopy, phonon dispersion from given force constants (12 atoms): 2 s on 4 vCPUs (AMD EPYC).", "Together these used 18 vCPU-hours."]}}